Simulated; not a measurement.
{"step": "cyclo[C(CH)CHCHCHCHCH]* + O* → cyclo[C(C)CHCHCHCHCH]* + OH*", "face": "Mo(110)", "about": "Part of a network of reactions for the thermal atomic layer deposition of Mo on itself. The slab was cut from the crystal at rev-vdW-DF2's lattice (a = 3.149 Å), and is 6.7 Å thick, with its lowest 50% of atoms held. In rev-vdW-DF2's tests of this slab with Cl, CO and an adatom, a finer k-mesh than the energies' moved an energy of adsorption by up to 0.03 eV (1.5%), a wider cell (where the site was the same) by 0.02 eV (0.8%), and more held layers by 0.02 eV (0.9%), where the percentages are of those energies' mean size. ", "method": "Plane-wave PAW DFT in our DFT code. rev-vdW-DF2 made the structures and vibrations, from starts that learned potentials proposed, and r²SCAN+rVV10, optB88-vdW and RPBE are single points on those structures. optB88-vdW is close kin to rev-vdW-DF2, so their agreement shows little, and RPBE has no dispersion, so it binds large fragments too weakly. A star marks what is adsorbed. Each fragment is alone in its cell on a clean face, where a film that grows is crowded and rough. Energies are electronic, with no zero-point energy unless they say so. The slab is Mo64, with its lowest 32 atoms held, in a cell of 1.12 nm² by 22.5 Å, with a dipole correction. Its k-mesh is 2×2 shifted for structures and 3×3 for energies, which are extrapolated from a Gaussian smearing of 0.2 eV. Each energy had a search for lower electronic states. rev-vdW-DF2's also tested for a magnet, and the other methods have spin only where it found one. Wavenumbers are with the slab held still, so by the reduced mass the stretch of a bond to one of its atoms is too low, by up to about half where that atom is much the lighter. Reactants and products are each at their lowest found, and apart, from runs that aren't among those timed here. Atoms count as bonded within 1.22 times the sum of their covalent radii plus 0.1 Å, and hollows of different stacking aren't told apart.", "search": "The learned potential PET-MAD began 18 scans and 40 guesses with the bonds half made, and refined the lowest, which it also tried at 24 other places. Another learned potential climbed from 32 copies of the lowest tops. DFT tried 3 of the lowest paths, and a lower one may exist. Moves between sites and conformers are taken to be faster than the step. One calculator jumped between all these structures, which is the likely cause of any warning on its trajectory's energy.", "known_errors": ["Against 15 barriers of small molecules on Ru, Rh, Ir and NiAl, derived from measurements (three are those of functionals that match molecular beams, one of them RPBE), the mean absolute error was 0.41 eV (46% of the mean size) in rev-vdW-DF2, 0.50 (55%) in r²SCAN+rVV10, 0.35 (39%) in optB88-vdW and 0.16 (18%) in RPBE. On average rev-vdW-DF2 put the 7 from the gas 0.56 eV (77%) too low, the 5 splittings on the surface 0.29 eV (31%) too low and the 3 recombinations 0.28 eV (22%) too high. In rev-vdW-DF2, 29 differences between them of over 0.2 eV (0.87 on average) were 58% off, and 86% had the right sign. So rev-vdW-DF2 missed our pass mark (0.2 eV and 25%, with differences under 50% off and 85% right in sign). RPBE met it. Trends between faces are barely tested. No measured case had a halogen, a precursor or a large ligand, or was on Mo or a silicide.", "A random 162 steps were searched again on PET-MAD alone, about three times as hard and from another seed. In rev-vdW-DF2 its top was over 0.1 eV lower (about 14% of a typical barrier) in 24, and that much higher in 11. Only 10 of the lower ones were converged saddles that lead to the products, and those were at most 0.5 eV lower.", "As a test of the program alone, VASP made r²SCAN+rVV10 single points on the same structures for 1099 steps of smaller fragments without spin. Its barriers differed from our DFT code's by a mean 0.004 eV (0.6% of their mean size), and by at most 0.03."], "outcome": "The top is a saddle that was converged on DFT's forces, with a negative curvature along its mode. DFT relaxations from its two sides gave the structures before and after it. Those could stop at 0.05 eV/Å, so either may be a shelf and no true minimum.", "top_above_the_reactants_eV": {"rev-vdW-DF2": 1.31, "r²SCAN+rVV10": 1.37, "optB88-vdW": 1.38, "RPBE": 1.35, "range": "0.07 eV, 5% of their mean size (0.07 eV without RPBE)"}, "reaction_energy_eV": {"rev-vdW-DF2": 0.86, "r²SCAN+rVV10": 0.87, "optB88-vdW": 0.87, "RPBE": 0.86, "range": "0.01 eV, 1% of their mean size (0.01 eV without RPBE)", "signs": "agree"}, "rates": {"about": "By transition-state theory, at kT/h over the highest in free energy of the top and the two sides, with no tunnelling, diffusion or count of equivalent paths. Where two fragments meet, a constant is per site, and is to be multiplied by both coverages. The adsorbate's atoms vibrate harmonically on a rigid slab, with imaginary modes and those under 50 cm⁻¹ raised to that, which understates the entropy of what is loosely bound.", "°C": [200, 300, 400], "forward": {"rev-vdW-DF2_zero_point_change_to_the_top_eV": -0.12, "rev-vdW-DF2_prefactor_over_the_top_at_300_°C_per_s": "8.7e+12", "log10_rate_constant_per_s": {"rev-vdW-DF2": [0.2, 2.5, 4.1], "r²SCAN+rVV10": [-0.5, 1.9, 3.6], "optB88-vdW": [-0.6, 1.8, 3.5], "RPBE": [-0.2, 2.1, 3.8], "range": [0.8, 0.7, 0.6], "range_without_RPBE": [0.8, 0.7, 0.6]}}, "backward": {"rev-vdW-DF2_zero_point_change_to_the_top_eV": -0.14, "rev-vdW-DF2_prefactor_over_the_top_at_300_°C_per_s": "4.9e+12", "log10_rate_constant_per_s": {"rev-vdW-DF2": [9.4, 10.0, 10.4], "r²SCAN+rVV10": [8.7, 9.4, 9.9], "optB88-vdW": [8.7, 9.4, 9.9], "RPBE": [9.0, 9.6, 10.1], "range": [0.7, 0.6, 0.5], "range_without_RPBE": [0.7, 0.6, 0.5]}}}, "in_rev-vdW-DF2": {"apart": {"cyclo[C(CH)CHCHCHCHCH]*": "C to 3 Mo; H to 1 Mo; C to 1 Mo (×4); C to 2 Mo (×2)", "O*": "O to 3 Mo", "cyclo[C(C)CHCHCHCHCH]*": "C to 3 Mo (×2); C to 1 Mo (×3); C to 2 Mo (×2)", "OH*": "O to 3 Mo"}, "along_the_path": {"before": {"eV_against_the_top_on_the_structures_mesh": -1.12, "parting_C1–H2_Å": 1.14, "forming_H2–O14_Å": 2.24, "bonded": "C to 3 Mo (×2); H to 1 Mo; C to 1 Mo (×3); C to 2 Mo (×2); O to 3 Mo"}, "top": {"eV_against_the_top_on_the_structures_mesh": 0.0, "parting_C1–H2_Å": 1.56, "forming_H2–O14_Å": 1.23, "bonded": "C to 3 Mo; H to 1 Mo; C to 1 Mo (×3); C to 2 Mo (×3); O to 3 Mo"}, "after": {"eV_against_the_top_on_the_structures_mesh": -0.47, "parting_C1–H2_Å": 3.11, "forming_H2–O14_Å": 0.97, "bonded": "C to 3 Mo (×2); C to 1 Mo (×3); C to 2 Mo (×2); O to 3 Mo"}}, "at_the_top": {"bonds_to_the_slab_Å": {"C1–Mo(s)": [2.13, 2.19, 2.24], "H2–Mo(s)": [2.0], "C3–Mo(s)": [2.13], "C4–Mo(s)": [2.4, 2.63], "C6–Mo(s)": [2.2], "C8–Mo(s)": [2.51, 2.52], "C10–Mo(s)": [2.4], "C12–Mo(s)": [2.43, 2.48], "O14–Mo(s)": [2.11, 2.13, 2.21]}, "own_bonds_Å": {"C1–C3": 1.47, "C3–C4": 1.46, "C4–C6": 1.47, "C6–C8": 1.46, "C8–C10": 1.45, "C3–C12": 1.47, "C10–C12": 1.46, "H2–O14": 1.23}, "bader_charge_e": -2.52, "bader_charges_e": {"C1": -0.85, "C3": -0.11, "C4": -0.23, "C6": -0.2, "C8": -0.2, "C10": -0.19, "C12": -0.24, "O14": -1.12}, "work_function_eV": {"clean": 4.84, "with_it": 4.34}, "d_band_centre_of_the_bonded_atoms_when_clean_eV": -0.21, "largest_move_of_a_slab_atom_Å": 0.2, "wavenumbers_cm-1": "1444i 131 169 224 232 291 315 323 361 448 452 483 520 539 550 557 666 702 724 776 787 851 871 882 892 941 983 1050 1099 1115 1173 1272 1291 1310 1346 1350 1442 2784 2893 3054 3060 3072", "structure_Å": "C1 0.00 0.00 1.45; H2 -1.52 0.07 1.76; C3 1.13 0.70 2.09; C4 2.43 0.06 2.01; H5 2.43 -1.03 2.24; C6 3.68 0.78 2.30; H7 4.44 0.30 2.92; C8 3.64 2.24 2.26; H9 4.48 2.75 2.74; C10 2.38 2.94 2.23; H11 2.31 3.89 2.77; C12 1.15 2.17 2.05; H13 0.19 2.67 2.28; O14 -2.70 0.01 1.41; Mo(s) -0.19 -1.63 0.10; Mo(s) -1.30 1.03 0.02; Mo(s) 1.45 0.90 -0.01; Mo(s) 2.55 -1.66 0.03; Mo(s) 4.29 0.96 0.20; Mo(s) 3.33 3.43 0.08; Mo(s) 0.59 3.52 0.05; Mo(s) -2.93 -1.61 0.08; Mo(s) -4.01 1.02 0.06"}}, "run_times": ["a search for a fragment's poses with the learned potential PET-MAD (77 atoms): 588 s on 16 vCPUs (AMD EPYC).", "a search for a step's saddles with the learned potential PET-MAD (78 atoms): 849 s on 16 vCPUs (AMD EPYC).", "rev-vdW-DF2 search for a saddle and its ends in our DFT code, with the learned potential PET-MAD choosing the steps, 2 runs (78 atoms): 482 to 531 s each on 16 vCPUs (AMD EPYC).", "rev-vdW-DF2 relaxation of a slab in our DFT code (64 atoms): 29 s on 16 vCPUs (AMD EPYC).", "rev-vdW-DF2 single point on a slab in our DFT code, with a search for lower electronic states, 3 runs (64 to 78 atoms): 19 to 985 s each on 16 vCPUs (AMD EPYC, Intel Xeon).", "r²SCAN+rVV10 single point on a slab in our DFT code, with a search for lower electronic states, 2 runs (64 to 78 atoms): 123 to 322 s each on 16 vCPUs (AMD EPYC).", "optB88-vdW single point on a slab in our DFT code, with a search for lower electronic states, 2 runs (64 to 78 atoms): 37 to 38 s each on 16 vCPUs (AMD EPYC).", "RPBE single point on a slab in our DFT code, with a search for lower electronic states, 2 runs (64 to 78 atoms): 32 to 46 s each on 16 vCPUs (AMD EPYC).", "searches for saddles and their ends with a learned potential, and not DFT (78 atoms): 24 s on one shared H100.", "rev-vdW-DF2 force constants of an adsorbate by finite differences in our DFT code, 3 runs (78 atoms): 722 to 1,029 s each on 16 vCPUs (Intel Xeon)."]}